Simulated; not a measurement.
{"formula": "Sc2TeS2", "space_group": "Immm", "property": "point defect", "of": {"defect": "Mg on Sc's site"}, "method": {"name": "HSE06 supercell at one k-point, with the atoms held where r²SCAN+rVV10 left them after a search in PBEsol, and corrected for its size", "program": "VASP 6.6.1, with our DFT code for the band gap and the permittivities, and pydefect 0.10.1 for the correction", "known_error": "Only two deep acceptors' levels were checked, which were 0.06 and 0.13 eV deeper than measured; it binds localised holes less deeply than our study in r²SCAN, by up to 2 eV in the widest gaps."}, "notes": ["Charges from +1 to −1 were calculated, in a supercell of 50 atoms whose images lie 10.9 Å apart. There, at one mean-value k-point, away from Γ, VASP relaxed nine defect structures with PBEsol, and then, with r²SCAN+rVV10, the best at each charge that the defect held. A relaxation stops, often at its first step in the second functional, once it is predicted to gain under 4 meV more in the first or 8 meV in the second, and that gain is counted. One that runs out of steps may have up to 50 meV left. The size correction (after Kumagai and Oba) uses a static permittivity of 17 to 24 by axis.", "Only the nearest neighbours are listed, so longer bonds may be left out.", "A shallow level's depth isn't the hybrid's own, since the model takes its mass and permittivity from the study in r²SCAN.", "The remaining notes are on the crystal's structure and ground state.", "Without spin–orbit coupling, a narrow gap in r²SCAN+rVV10 of a compound of Sb, Te, Hg or Tl can be too wide as well as too narrow."], "values": {"host_band_gap_eV": 1.53, "stable_charges": [0, -1], "further_charges_may_be_stable": true, "transition_levels": [{"charges": "0/-1", "above_valence_band_eV": 0.01, "below_conduction_band_eV": 1.52, "kind": "shallow acceptor"}]}, "structure": {"cell": {"a": 3.9, "b": 5.079, "c": 12.531}, "sites": [["Sc", "4i", 0, 0, 0.1707], ["Te", "2b", 0, 0.5, 0.5], ["S", "4j", 0.5, 0, 0.3044]], "relaxed_in": "r²SCAN+rVV10", "starting_structure": "a calculated one, made by putting other elements into a structure from the Materials Project or the Crystallography Open Database and relaxing it with the learned potential PET-OMat"}, "ground_state": {"method": "r²SCAN+rVV10", "program": "our DFT code", "energy_above_hull_meV_per_atom": 25, "magnetic_order": "none"}, "notes_on_the_results": {"notes": ["VASP then ran HSE06 on two of the defect's structures and on the perfect cell, with the atoms held. Those are the states that were stable in r²SCAN or might become so, and the hybrid hasn't tested any other charge. The valence-band top is the perfect cell's highest level, moved by r²SCAN's step from its k-point to the true top, and the gap of 1.5 eV is HSE06's by our DFT code. These values leave out spin–orbit coupling, which narrows the ground state's gap by 0.08 eV.", "As the Fermi level rises through the gap, the defect's charge goes from 0 to −1. (0/−1) is shallow: no deeper state of its hole was found, and a hydrogen-like model with a calculated band mass of 0.3 free-electron masses binds it by roughly 0.011 eV. No positive state was found to be stable in the gap (but no starting structure put a second hole into the first one's distortion).", "Counting from the valence-band top, the study from r²SCAN+rVV10's energies, in the same gap, has (0/−1) at 0.05 eV. That study's energy at a charge of 0 isn't plain r²SCAN's, whose self-interaction tends to spread a carrier. The trapped hole's energy is taken from its orbital, as calculated in the same structure without that carrier.", "At a charge of −1, it has 4 S at 2.56 Å and 2 Te at 2.94 Å, where Sc had 4 S at 2.57 Å and 2 Te at 2.89 Å."]}, "run_times": {"this_property": ["Our DFT code, r²SCAN single point, 2 runs (5 atoms): 5 s (72 k-points) and 12 s (320 k-points) on 4 vCPUs (AMD EPYC).", "Our DFT code, r²SCAN single point with band energies, 3 runs (5 atoms, 72 k-points): from 7 s (bands at 12 k-points) to 46 s (bands at 109 k-points) on 4 vCPUs, summing to 61 s.", "Our DFT code, HSE06 single point with band energies (5 atoms, 144 k-points, bands at 6 k-points): 1.8 min on 16 vCPUs (Intel Xeon).", "Our DFT code, r²SCAN single point with band energies (5 atoms, 243 k-points, bands at 4 k-points): 4 s on 4 vCPUs (AMD EPYC 9R45).", "Our DFT code, r²SCAN DFPT Γ-point phonons, permittivity and Born charges with their ground state (5 atoms, 144 k-points, 576-point k-mesh for the density and further k-points of its own for the field's response): 1.9 min on 4 vCPUs (Intel Xeon Platinum 8375C).", "pydefect, finite-size charge corrections, 17 runs: 2 to 5 s each on 4 vCPUs, summing to 49 s.", "Its runs, timed or not, include those on the perfect crystal, and the semilocal search for the defect's structures."]}}